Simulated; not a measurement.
{"formula": "Y2ZrIr2", "space_group": "Immm", "property": "optical response and colour of a metal", "method": {"name": "r²SCAN", "program": "dft", "known_error": "In our tests on 21 metals, its reflectance near 633 nm missed the measured one by 4 percentage points in the median, but by 19 to 28 in copper, TiN and AuAl₂, and in an earlier test by 38 in VN."}, "notes": ["The spectrum is that of independent particles, without local fields or spin–orbit coupling. The free electrons' damping isn't calculated, but taken as 0.1 eV. The transitions between bands are smeared by 0.1 eV, and their lifetimes, which would smooth peaks and dips, are left out.", "A reflectance is a flat surface's at normal incidence, and the colour is that of its mirror reflection in daylight. They and ε are means over polarisations. The film is free-standing and has that mean ε, and the sunlight is AM1.5G. The sphere is far smaller than the wavelength, and a value for a range is a mean over photon energy.", "The lowest plasmon is taken as the first energy at which ε₁ rises through zero with an ε₂ under 2, or under 5 if that zero is sharp. The strongest peak of energy loss can lie far higher. Over 8 eV ε₁ often grazes zero, so the plasmon can be many eV wide, and another zero could have counted. Its energy hasn't been tested against measurement."], "structure": {"cell": {"a": 4.154, "b": 5.92, "c": 9.031}, "sites": [["Y", "4i", 0, 0, 0.2962], ["Zr", "2b", 0, 0.5, 0.5], ["Ir", "4g", 0, 0.2802, 0]], "relaxed_in": "r²SCAN", "starting_structure": "a calculated one from the Alexandria database"}, "values": {"unscreened_plasma_energy_of_free_electrons_eV": 3.81, "least_unscreened_plasma_energy_over_polarisations_eV": 2.59, "polarisation_of_plasmon_and_onset": "along b", "lowest_plasmon_eV": 13.94, "interband_onset_eV": null, "reflectance_percent": {"450 nm": 51, "550 nm": 53, "633 nm": 55, "650 nm": 55}, "permittivity_at_633_nm": {"ε1": -1.4, "ε2": 21}, "interband_ε2": {"0.5 eV": 68, "0.75 eV": 51, "1 eV": 36, "1.25 eV": 29, "1.5 eV": 22, "2 eV": 20, "3 eV": 13, "5 eV": 7.7}, "plasmonic_quality_−ε1/ε2_at_633_nm": 0.07, "colour_CIELAB": {"L*": 78, "a*": -1, "b*": 2, "C*": 3}, "sunlight_absorbed_by_an_opaque_piece_percent": 42, "daylight_through_a_10_nm_film_percent": 23, "width_of_hyperbolic_range_eV": 0.0, "absorption_of_a_small_sphere_in_water_um2_per_um3": {"400 to 700 nm": 15, "700 to 1350 nm": 5.4}, "mean_interband_ε2_from_800_to_2500_nm": 39}, "ground_state": {"method": "r²SCAN", "program": "dft", "energy_above_hull_meV_per_atom": 48, "magnetic_order": "none"}, "notes_on_the_results": {"notes": ["The free electrons' plasma energy is 3.81 eV (3.9 along a, 4.6 along b and 2.6 along c). The plasmon is given for light polarised along b, where the crystal conducts best. That polarisation's ε₁ first rises through zero at 1.39 eV, but with an ε₂ of 20 that is too damped to count as a plasmon. The lowest zero that is sharp, or has little loss, is the plasmon at 13.94 eV.", "For light polarised along b, the ε₂ of the transitions between bands is already over 1 at 0.3 eV, the lowest energy that is looked at, so no onset is given. A clear window, in which it stays under 1 just above the plasmon, is looked for only where the plasmon lies under 5 eV.", "At 633 nm, by axis, ε is 2.1 + 20i along a, −6.2 + 27i along b and −0.11 + 15i along c. Depending on the polarisation, it reflects 52% along a, 63% along b and 49% along c, a contrast of 14 points.", "The absorption of a small sphere of it in water has no strong, clear peak between 0.5 and 5 eV, but rises to 68 μm² per μm³ by 5 eV. The sphere's plasmon needs ε₁ near −3.5 and a small ε₂.", "From 1.40 eV to 4.04 eV, ε₁ is negative for one polarisation and positive for another, and that is the widest of several such stretches. But to count as hyperbolic it has to be larger in size than ε₂ in both, and no such range is 0.05 eV wide. Within that stretch it comes nearest at 1.52 eV, where ε is −5.0 + 23i along a, 8.0 + 24i along b and −5.9 + 21i along c."]}, "run_times": {"this_property": ["r²SCAN single point with independent-particle optics (5 atoms, 576 k-points, 288-point k-mesh for the optics, 92 bands, k·p interpolation between the k-points): 57 s on 4 vCPUs (AMD EPYC)."]}}